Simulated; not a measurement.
{"formula": "Sm2Ti2O7", "space_group": "Fd-3m", "property": "band gap", "method": {"name": "HSE06, without phonons or spin–orbit coupling", "program": "our DFT code"}, "notes": ["Real 4f levels can lie within the gap, and absorb light below it.", "The remaining notes are on the crystal's structure and ground state.", "A real form can lie above another if it is made at high pressure or temperature. DFT can also misrank two forms, as r²SCAN puts rutile above anatase, and hcp Co above bcc.", "Sm is calculated as trivalent, with its 4f electrons held in the core, so their moment and levels are left out. Its PAW file is pslibrary's, regenerated with an added f projector that was set by agreement with VASP.", "Sm's empty 4f level may really lie below the conduction band, and narrow the gap."], "values": {"band_gap_eV": 4.48, "gap_type": "direct", "valence_top_at": "Γ", "conduction_bottom_at": "Γ", "least_direct_gap_eV": 4.48}, "measured": ["Measured: band gap 3.5 eV."], "structure": {"origin_choice": 2, "cell": {"a": 10.231}, "sites": [["Sm", "16c", 0, 0, 0], ["Ti", "16d", 0.5, 0.5, 0.5], ["O", "8a", 0.125, 0.125, 0.125], ["O", "48f", 0.4235, 0.125, 0.125]], "relaxed_in": "r²SCAN", "starting_structure": "a calculated one from the Materials Project"}, "ground_state": {"method": "r²SCAN", "program": "our DFT code", "energy_above_hull_meV_per_atom": 28, "band_gap_eV": 3.29, "magnetic_order_without_4f_moments": "none"}, "notes_on_the_results": {"notes": ["The valence bands are as high at X, to within 0.01 eV.", "The remaining notes are on the crystal's structure and ground state.", "The crystal lies 28 meV per atom above another structure of this formula, one built by analogy with a form of Tm₂Ti₂O₇, in space group P2_1."], "on_the_method": {"known_error": "In our tests on 35 oxides of early transition metals to which it gave over 4 eV, HSE06's gap was always wider than the measured one, mostly an edge of absorption, by 1.0 eV on average."}}, "run_times": {"this_property": ["Our DFT code, HSE06 single point with band energies (22 atoms, 3×3×3 k-mesh, bands at 5 k-points): 1.7 min on 16 vCPUs (AMD EPYC)."]}}